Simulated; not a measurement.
{"formula": "TiAlGe", "space_group": "Cmcm", "property": "optical response and colour of a metal", "method": {"name": "r²SCAN", "program": "dft", "known_error": "In our tests on 21 metals, its reflectance near 633 nm missed the measured one by 4 percentage points in the median, but by 19 to 28 in copper, TiN and AuAl₂, and in an earlier test by 38 in VN."}, "notes": ["The spectrum is that of independent particles, without local fields or spin–orbit coupling. The free electrons' damping isn't calculated, but taken as 0.1 eV. The transitions between bands are smeared by 0.1 eV, and their lifetimes, which would smooth peaks and dips, are left out.", "A reflectance is a flat surface's at normal incidence, and the colour is that of its mirror reflection in daylight. They and ε are means over polarisations. The film is free-standing and has that mean ε, and the sunlight is AM1.5G. The sphere is far smaller than the wavelength, and a value for a range is a mean over photon energy. The dip is the lowest clear local minimum from 390 to 750 nm, and its place is only rough.", "The lowest plasmon is taken as the first energy at which ε₁ rises through zero with an ε₂ under 2, or under 5 if that zero is sharp. The strongest peak of energy loss can lie far higher. Over 8 eV ε₁ often grazes zero, so the plasmon can be many eV wide, and another zero could have counted. Its energy hasn't been tested against measurement."], "structure": {"cell": {"a": 3.762, "b": 13.455, "c": 3.722}, "sites": [["Ti", "4c", 0, 0.0888, 0.25], ["Al", "4c", 0, 0.7508, 0.25], ["Ge", "4c", 0, 0.4248, 0.25]], "relaxed_in": "r²SCAN", "starting_structure": "a calculated one, made by putting other elements into a structure from the Materials Project or the Crystallography Open Database and relaxing it with the learned potential PET-OMat"}, "values": {"unscreened_plasma_energy_of_free_electrons_eV": 4.31, "least_unscreened_plasma_energy_over_polarisations_eV": 3.49, "polarisation_of_plasmon_and_onset": "along c", "lowest_plasmon_eV": 17.71, "interband_onset_eV": null, "reflectance_percent": {"450 nm": 51, "550 nm": 54, "633 nm": 53, "650 nm": 53}, "permittivity_at_633_nm": {"ε1": 9.3, "ε2": 26}, "dip_in_reflectance": {"wavelength_nm": 410, "reflectance_percent": 49}, "interband_ε2": {"0.5 eV": 35, "0.75 eV": 25, "1 eV": 21, "1.25 eV": 22, "1.5 eV": 24, "2 eV": 26, "3 eV": 18, "5 eV": 18}, "colour_CIELAB": {"L*": 78, "a*": -1, "b*": 2, "C*": 3}, "sunlight_absorbed_by_an_opaque_piece_percent": 45, "daylight_through_a_10_nm_film_percent": 17, "width_of_hyperbolic_range_eV": 0.0, "absorption_of_a_small_sphere_in_water_um2_per_um3": {"400 to 700 nm": 11, "700 to 1350 nm": 4.5}, "mean_interband_ε2_from_800_to_2500_nm": 24}, "ground_state": {"method": "r²SCAN", "program": "dft", "energy_above_hull_meV_per_atom": 46, "magnetic_order": "none"}, "notes_on_the_results": {"notes": ["The free electrons' plasma energy is 4.31 eV (4.1 along a, 3.5 along b and 5.2 along c). The plasmon is given for light polarised along c, where the crystal conducts best. That polarisation's ε₁ first rises through zero at 1.41 eV, but with an ε₂ of 21 that is too damped to count as a plasmon. The lowest zero that is sharp, or has little loss, is the plasmon at 17.71 eV.", "Up to 8 eV, the mean ε₂ of the transitions between bands has a local peak of 26 at 2.0 eV. For light polarised along c, the ε₂ of the transitions between bands is already over 1 at 0.3 eV, the lowest energy that is looked at, so no onset is given. A clear window, in which it stays under 1 just above the plasmon, is looked for only where the plasmon lies under 5 eV.", "At 633 nm, by axis, ε is 16 + 29i along a, 7.2 + 33i along b and 4.3 + 16i along c. Depending on the polarisation, it reflects 55% along a, 58% along b and 46% along c, a contrast of 13 points by the unrounded values.", "The absorption of a small sphere of it in water has no strong, clear peak between 0.5 and 5 eV, but rises to 29 μm² per μm³ by 5 eV. The sphere's plasmon needs ε₁ near −3.5 and a small ε₂.", "From 3.10 eV to 4.17 eV, ε₁ is negative for one polarisation and positive for another, and that is the widest of several such stretches. But to count as hyperbolic it has to be larger in size than ε₂ in both, and no such range is 0.05 eV wide. Within that stretch it comes nearest at 3.32 eV, where ε is −1.5 + 19i along a, 5.2 + 17i along b and 5.2 + 19i along c."]}, "run_times": {"this_property": ["r²SCAN single point with independent-particle optics (6 atoms, 672 k-points, 336-point k-mesh for the optics, 69 bands, k·p interpolation between the k-points): 44 s on 4 vCPUs (AMD EPYC)."]}}